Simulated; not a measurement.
{"formula": "MnAs", "space_group": "P6_3/mmc", "property": "band gap", "method": {"name": "HSE06, without phonons or spin–orbit coupling", "program": "dft", "known_error": "In our tests HSE06 closed several narrow gaps, of up to 0.3 eV, and an optical one of 0.75 eV. A zero can also be false where the real crystal has a lower symmetry."}, "notes": ["The run keeps the crystal's symmetry, so it could miss a gap that needs orbitals or charges to order.", "The remaining notes are on the crystal's structure and ground state.", "r²SCAN can give a metal moments that are too large, or that the real one lacks, and can choose the wrong order.", "r²SCAN's large moments on Mn made several metals' volumes over 5% too large in our tests."], "values": {"band_gap_eV": 0.0}, "measured": ["Measured: band gap 0 eV (metallic, no gap)."], "structure": {"cell": {"a": 3.748, "c": 5.707}, "sites": [["Mn", "2a", 0, 0, 0], ["As", "2c", "1/3", "2/3", 0.25]], "relaxed_in": "r²SCAN", "starting_structure": "a measured one from the Crystallography Open Database"}, "ground_state": {"method": "r²SCAN", "program": "dft", "energy_above_hull_meV_per_atom": 0, "band_gap_eV": 0.0, "magnetic_order": "ferromagnetic"}, "notes_on_the_results": {"notes": ["Neither spin has a gap at the Fermi level in HSE06."]}, "run_times": {"this_property": ["HSE06 single point with band energies (4 atoms, 245 k-points, bands at 8 k-points, spin-polarised): 91 s on 16 vCPUs (Intel Xeon).", "HSE06 single point (4 atoms, 245 k-points, spin-polarised): 15 s on 16 vCPUs (AMD EPYC).", "Together these used 28 vCPU-minutes."]}}